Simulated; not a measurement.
{"formula": "Y2IrPt3Ge4", "space_group": "P-4m2", "property": "electric field gradients and quadrupole couplings", "method": {"name": "r²SCAN", "program": "dft", "known_error": "These runs use's own PAW data, which differ from the ground state's."}, "notes": ["The gradients are for atoms at rest. Vzz is the tensor's principal value of largest size. A coupling is the size of eQVzz/h, for the isotope's tabulated quadrupole moment Q (Stone, IAEA, INDC(NDS)-0833, 2021). A site's number counts its element's sites in the structure's order.", "Spin–orbit coupling is left out, which can move the gradients at and beside Ir and Pt. In our tests it moved some heavy elements' by next to nothing, and Bi's in Bi₂Se₃ by over half."], "caution": "Some of these results are doubtful; see the notes after them.", "values": {"sites": {"Y": {"Vzz_1e21_V_per_m2": 3.47, "asymmetry": 0.16}, "Ir": {"Vzz_1e21_V_per_m2": -12.4, "asymmetry": 0.0, "Vzz_axis": "along c", "isotope": "191Ir", "quadrupole_coupling_size_MHz": 246, "highest_NQR_line_MHz": 123}, "Pt1": {"Vzz_1e21_V_per_m2": -3.64, "asymmetry": 0.0}, "Pt2": {"Vzz_1e21_V_per_m2": -7.8, "asymmetry": 0.04}, "Ge1": {"Vzz_1e21_V_per_m2": -6.3, "asymmetry": 0.0, "isotope": "73Ge", "quadrupole_coupling_size_MHz": 29.8, "highest_NQR_line_MHz": 4.97}, "Ge2": {"Vzz_1e21_V_per_m2": -6.39, "asymmetry": 0.0, "isotope": "73Ge", "quadrupole_coupling_size_MHz": 30.3, "highest_NQR_line_MHz": 5.05}, "Ge3": {"Vzz_1e21_V_per_m2": -4.25, "asymmetry": 0.93, "isotope": "73Ge", "quadrupole_coupling_size_MHz": 20.1, "highest_NQR_line_MHz": 3.11}}}, "structure": {"cell": {"a": 4.107, "c": 10.723}, "sites": [["Y", "2g", 0, 0.5, 0.2425], ["Ir", "1a", 0, 0, 0], ["Pt", "1b", 0.5, 0.5, 0], ["Pt", "2g", 0, 0.5, 0.6393], ["Ge", "1c", 0.5, 0.5, 0.5], ["Ge", "1d", 0, 0, 0.5], ["Ge", "2g", 0, 0.5, 0.8649]], "relaxed_in": "r²SCAN", "starting_structure": "a calculated one from the Alexandria database"}, "ground_state": {"method": "r²SCAN", "program": "dft", "energy_above_hull_meV_per_atom": 14, "magnetic_order": "none"}, "notes_on_the_results": {"notes": ["By Löwdin's projections in the DFT code, Ir's d orbitals hold 8.09 electrons, and dxy + dx²−y² − (dxz + dyz)/2 − dz² is −0.13, with z along the axis of Vzz. These counts move charge from anions to cations, so they compare only between sites with like neighbours, and to about 0.03 electron. A positive imbalance makes Vzz more positive, but uneven p orbitals, which aren't counted, often outweigh it.", "The gradient at Pt1 and Pt2 is what is left of large parts that cancel.", "The gradient at Ir is less sure than the known error says.", "At Y, Pt1, Pt2, Ge1, Ge2 and Ge3, a coarser mesh of k-points may change the gradient by up to a quarter, or by 0.04 × 10²¹ V/m² where it is small.", "We haven't compared a gradient at Pt1 and Pt2 with measurement, so the known error doesn't cover it.", "Where the asymmetry is near 1, Vzz's sign and axis say little."]}, "run_times": {"this_property": ["r²SCAN single point with electric field gradients (10 atoms, 2,250 k-points): 1.8 min on 4 vCPUs (Intel Xeon).", "r²SCAN single point with electric field gradients on a coarser k-mesh as a check (10 atoms, 968 k-points): 62 s on 4 vCPUs (Intel Xeon).", "r²SCAN single point (10 atoms, 486 k-points): 38 s on 4 vCPUs (AMD EPYC).", "Together these used 14 vCPU-minutes."]}}